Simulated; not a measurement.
{"formula": "HfAu4Ga", "space_group": "Cmmm", "property": "Mössbauer parameters", "of": {"nucleus": "197Au"}, "method": {"name": "r²SCAN", "program": "dft", "known_error": "Those of linear gold(I) were 11 to 38% too small, and those of square-planar gold(III) up to 1.9 mm/s off, most of all where the measured one is near zero."}, "notes": ["Spin–orbit coupling is left out, which can move the gradients at and beside Hf and Au. In our tests it moved some heavy elements' by next to nothing, and Bi's in Bi₂Se₃ by over half.", "Where the asymmetry is near 1, the signs and Vzz's axis say little.", "The line was fitted to shifts from −1.47 to +2.45 mm/s, so one outside that range may be further off."], "structure": {"cell": {"a": 4.935, "b": 8.7, "c": 4.932}, "sites": [["Hf", "2a", 0, 0, 0], ["Au", "4i", 0, 0.3348, 0], ["Au", "4j", 0, 0.1634, 0.5], ["Ga", "2c", 0.5, 0, 0.5]], "relaxed_in": "r²SCAN", "starting_structure": "a calculated one from the Alexandria database"}, "values": {"sites": {"Au1": {"isomer_shift_mm_per_s": null, "quadrupole_splitting_mm_per_s": -1.52, "Vzz_1e21_V_per_m2": -12.5, "asymmetry": 0.96, "Vzz_axis": "along b (along its bonds to Au and Hf)"}, "Au2": {"isomer_shift_mm_per_s": null, "quadrupole_splitting_mm_per_s": -0.86, "Vzz_1e21_V_per_m2": -8.1, "asymmetry": 0.09, "Vzz_axis": "along b (along its bonds to Au and Ga)"}}}, "ground_state": {"method": "r²SCAN", "program": "dft", "energy_above_hull_meV_per_atom": 40, "magnetic_order": "none"}, "notes_on_the_results": {"notes": ["The parameters are for atoms at rest. Velocities are for the γ ray of 77.3 keV. The splitting has the sign of eQVzz, for the ground level's tabulated quadrupole moment Q of +547 mb (Stone, IAEA, INDC(NDS)-0833, 2021). A site's number counts its element's sites in the structure's order.", "At Au1 the isomer shift comes out as +3.24 mm/s.", "At Au2 the isomer shift comes out as +2.30 mm/s.", "By Löwdin's projections in the DFT code, Au1's d orbitals hold 9.58 electrons, and dxy + dx²−y² − (dxz + dyz)/2 − dz² is +0.04, with z along the axis of Vzz; Au2's d orbitals hold 9.62 electrons, and dxy + dx²−y² − (dxz + dyz)/2 − dz² is +0.01, with z along the axis of Vzz. These counts move charge from anions to cations, so they compare only between sites with like neighbours, and to about 0.03 electron. A positive imbalance makes Vzz more positive, but uneven p orbitals, which aren't counted, often outweigh it.", "The isomer shift is against a source in Pt, from the density at the nucleus by a straight line that is fitted to the measured shifts of 12 sites. It misses those by nearly a fifth of their range, so the shift isn't given as a value.", "The remaining notes are on the crystal's structure and ground state.", "The crystal's relaxation began in space group C2/m with 6 atoms in the primitive cell, and ended within 0.03 Å of the higher symmetry of space group Cmmm."]}, "run_times": {"this_property": ["r²SCAN single point with electric field gradients (6 atoms, 3,888 k-points): 89 s on 4 vCPUs (Intel Xeon).", "r²SCAN single point with electric field gradients on a coarser k-mesh as a check (6 atoms, 1,800 k-points): 54 s on 4 vCPUs (Intel Xeon).", "r²SCAN single point (6 atoms, 800 k-points): 28 s on 4 vCPUs (AMD EPYC).", "Together these used 11 vCPU-minutes."]}}